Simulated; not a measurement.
{"formula": "CaZnFe(AsO4)2(O2)", "space_group": "P-1", "property": "altermagnetism and spin splitting", "method": {"name": "r²SCAN+U (U = 2.5 eV on Fe)", "program": "dft", "known_error": "Its classing of a given order agreed with a second analysis for all 137 antiferromagnets in our tests, so it is as sure as the calculated order and structure."}, "notes": ["These values belong to the calculated collinear order, which may well not be the real one, and another order would have others.", "The remaining notes are on the crystal's structure and ground state.", "In our tests on oxides, the gap in r²SCAN with a U missed measured ones by 0.5 eV on average, and was about as often too wide as too narrow.", "r²SCAN+U can choose the wrong magnetic order, or give one to a crystal that really has none."], "caution": "The crystal's structure or ground state is in some doubt; see the notes after the results.", "structure": {"cell": {"a": 5.194, "b": 5.26, "c": 7.41, "alpha": 73.62, "beta": 73.86, "gamma": 76.5}, "sites": [["Ca", "1a", 0, 0, 0], ["Zn", "1g", 0, 0.5, 0.5], ["Fe", "1f", 0.5, 0, 0.5], ["As", "2i", 0.4374, 0.4202, 0.7889], ["O", "2i", 0.0856, 0.0828, 0.4536], ["O", "2i", 0.221, 0.6653, 0.249], ["O", "2i", 0.2772, 0.2736, 1.0039], ["O", "2i", 0.3373, 0.3107, 0.6212], ["O", "2i", 0.3468, 0.7617, 0.7437]], "relaxed_in": "r²SCAN+U (U = 2.5 eV on Fe)", "starting_structure": "a calculated one from the Alexandria database"}, "values": {"is_altermagnet": false, "largest_spin_moment_within_a_sphere_μB": 3.93}, "ground_state": {"method": "r²SCAN+U", "program": "dft", "energy_above_hull_meV_per_atom": 87, "magnetic_order": "antiferromagnetic", "kind_of_order_is_decided_in_this_method": false}, "notes_on_the_results": {"notes": ["In the calculated order, spins are opposed in all of the Fe–Fe pairs at 5.19 Å and in all at 5.26 Å. The real crystal's pattern can be another.", "It isn't an altermagnet, since a translation takes one spin's atoms to the other's, which makes the two spins' bands the same at every k-point. None of the orders that were searched is one.", "The remaining notes are on the crystal's structure and ground state.", "The magnetic order is undecided, since the lowest states are too close to rank with confidence.", "The gap depends on the order: in r²SCAN+U and on the same k-points, another state, with a net moment of 1.0 μB per formula unit, has a gap that is 0.33 eV narrower.", "In its magnetic order, a distortion shifts atoms by up to 0.03 Å, which is averaged out in the structure that is given."]}}